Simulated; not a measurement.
{"formula": "Y2Zr4Ga3C3", "space_group": "C2/c", "property": "Bader charges", "method": {"name": "r²SCAN, with Bader's analysis of the density", "program": "our DFT code", "known_error": "In our tests on over 100 crystals, our DFT code's and VASP's mean charges of an element differed by 0.01 e in the median, and by about 0.3 e at most, in perchlorates, where our DFT code's match a calculation with all the electrons."}, "notes": ["A Bader charge is not an oxidation state: in a salt it's usually smaller, and in an alloy it also counts how the atoms share the space.", "Our own script averages the atoms' charges, and gives any maximum of the density on a bond between two like atoms of a non-metal or metalloid to those atoms.", "Electrons between the atoms, as in an electride, count as an atom's unless the density has a maximum there."], "structure": {"cell": {"a": 10.134, "b": 5.857, "c": 14.809, "beta": 103.54}, "sites": [["Y", "8f", 0.0445, 0.0824, 0.89], ["Zr", "8f", 0.1113, 0.4108, 0.084], ["Zr", "8f", 0.2245, 0.4185, 0.416], ["Ga", "4e", 0, 0.445, 0.25], ["Ga", "8f", 0.2345, 0.1495, 0.2507], ["C", "4c", 0.25, 0.25, 0], ["C", "8f", 0.086, 0.258, 0.5001]], "relaxed_in": "r²SCAN", "starting_structure": "a calculated one from the Open Quantum Materials Database"}, "values": {"mean_charges_e": {"Y": 1.7, "Zr": 1.64, "Ga": -1.16, "C": -2.16}, "mean_basin_volumes_Å3": {"Y": 16.2, "Zr": 14.0, "Ga": 26.0, "C": 15.8}}, "ground_state": {"method": "r²SCAN", "program": "our DFT code", "energy_above_hull_meV_per_atom": 81, "magnetic_order": "none"}, "run_times": {"this_property": ["Our DFT code, r²SCAN single point with Bader charges (24 atoms, 243 k-points): 49 s on 16 vCPUs (Intel Xeon)."]}}